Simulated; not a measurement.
{"formula": "YVNi2Sn2", "space_group": "Pmn2_1", "property": "effective masses", "method": {"name": "r²SCAN without spin–orbit coupling or phonons, as the bare bands' conductivity masses, averaged over each edge's carriers at 300 K", "program": "The DFT code and BoltzTraP2 26.3.1", "known_error": "We have no test on the edges of a gap that may lie between d levels, whose masses depend strongly on the functional."}, "notes": ["A carrier's mass is the harmonic mean over directions.", "The distance to the next band is the least at one k-point, among the states within 0.1 eV of the edge.", "Spin–orbit coupling on its heavy atoms can change the masses markedly.", "Coordinates of k are in the reciprocal axes of the conventional cell.", "The remaining notes are on the crystal's structure and ground state.", "In an intermetallic compound, boride, carbide or silicide of a transition metal, the gap in r²SCAN can be too wide as well as too narrow."], "caution": "Some of these results are doubtful; see the notes after them.", "values": {"electron_mass_mₑ": 1.3, "electron_masses_by_direction_mₑ": {"along c": 0.8, "along a": 1.3, "along b": 3.7}, "electron_density_of_states_mass_mₑ": 2.3, "effective_density_of_conduction_states_at_300_K_per_cm3": 8.6e+19, "conduction_bottom_at": "near k = (0.48, 0, 0)", "distance_to_the_next_conduction_band_eV": 0.0, "hole_mass_mₑ": 1.5, "hole_masses_by_direction_mₑ": {"along b": 0.9, "along c": 1.6, "along a": 4.8}, "hole_density_of_states_mass_mₑ": 2.4, "effective_density_of_valence_states_at_300_K_per_cm3": 9.1e+19, "valence_top_at": "Γ", "distance_to_the_next_valence_band_eV": 0.03}, "structure": {"cell": {"a": 4.274, "b": 8.606, "c": 6.141}, "sites": [["Y", "2a", 0, 0.1194, 0], ["V", "2a", 0, 0.6213, 0.0151], ["Ni", "2a", 0, 0.3935, 0.268], ["Ni", "2a", 0, 0.839, 0.231], ["Sn", "2a", 0, 0.1457, 0.4966], ["Sn", "2a", 0, 0.6144, 0.5271]], "relaxed_in": "r²SCAN", "starting_structure": "a calculated one from the Open Quantum Materials Database"}, "ground_state": {"method": "r²SCAN", "program": "dft", "energy_above_hull_meV_per_atom": 43, "magnetic_order": "none"}, "notes_on_the_results": {"notes": ["HSE06 puts the valence top near k = (0.11, 0, 0), so the holes' masses may differ from these."]}, "run_times": {"this_property": ["r²SCAN single point with band energies, 3 runs (12 atoms, 108 k-points): from 26 s (bands at 1 k-point) to 50 s (bands at 52 k-points) on 4 vCPUs (Intel Xeon), summing to 2.1 min.", "r²SCAN single point with band energies, 4 runs (12 atoms, 108 k-points): from 20 s (bands at 320 k-points) to 48 s (bands at 252 k-points) on 16 vCPUs, summing to 2.3 min.", "BoltzTraP2, band interpolation and Boltzmann transport (12 atoms, 8 bands, 593 irreducible k-points): 18 s on 4 vCPUs (AMD EPYC).", "Together these used 46 vCPU-minutes."]}}